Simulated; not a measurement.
{"formula": "Tl2BaCeF8", "space_group": "Pmmm", "property": "spin–orbit splittings at the band edges", "method": {"name": "r²SCAN with spin–orbit coupling", "program": "dft", "known_error": "In our tests on 11 semiconductors with no atom heavier than tellurium, r²SCAN's split-off energies were typically 5% under the measured ones (in Carrier and Wei, arXiv:cond-mat/0403409), while its gaps are usually too narrow, and its spin splittings have had only one test against measurement (Sakano et al., arXiv:1205.3005)."}, "notes": ["The bands, and so the gap, were made self-consistent with spin–orbit coupling, with no atom moved.", "The crystal has an inversion, which with time reversal keeps every level twofold, so no band's spins are split.", "Coordinates of k are in the reciprocal axes of the conventional cell.", "The remaining notes are on the crystal's structure and ground state.", "Without spin–orbit coupling, the gap in r²SCAN of a halide of Tl or Pb is typically about 10% too narrow."], "structure": {"cell": {"a": 4.08, "b": 6.609, "c": 8.391}, "sites": [["Tl", "2q", 0, 0, 0.2472], ["Ba", "1f", 0.5, 0.5, 0], ["Ce", "1h", 0.5, 0.5, 0.5], ["F", "2m", 0, 0.2543, 0], ["F", "2n", 0, 0.3155, 0.5], ["F", "4v", 0.5, 0.2998, 0.2886]], "relaxed_in": "r²SCAN", "starting_structure": "a calculated one from the Alexandria database"}, "values": {"r²SCAN_gap_without_the_coupling_eV": 1.11, "r²SCAN_gap_with_the_coupling_eV": 1.03, "valence_top_at": "zone-boundary point k = (0.5, 0.5, 0.5)", "conduction_bottom_at": "zone-boundary point k = (0.5, 0, 0.5)", "valence_spin_splitting_meV": 0, "valence_spin_splitting_coefficient_α_eV_Å": 0, "conduction_spin_splitting_meV": 0, "conduction_spin_splitting_coefficient_α_eV_Å": 0}, "ground_state": {"method": "r²SCAN", "program": "dft", "energy_above_hull_meV_per_atom": 25, "magnetic_order": "none"}, "notes_on_the_results": {"notes": ["Without the coupling, neither edge is a threefold level that lies clear of the other bands, so no split-off energy is given."]}, "run_times": {"this_property": ["r²SCAN+SOC single point with band energies (12 atoms, 54 k-points, with a search for the band edges over many further k-points): 11 s on 16 vCPUs (Intel Xeon)."]}}